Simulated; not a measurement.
{"fragment": "CH3N", "formula": "CH3N", "face": "Mo(110)", "about": "Part of a network of reactions for the thermal atomic layer deposition of Mo on itself. The slab was cut from the crystal at rev-vdW-DF2's lattice (a = 3.149 Å), and is 6.7 Å thick, with its lowest 50% of atoms held. In rev-vdW-DF2's tests of this slab with Cl, CO and an adatom, a finer k-mesh than the energies' moved an energy of adsorption by up to 0.03 eV (1.5%), a wider cell (where the site was the same) by 0.02 eV (0.8%), and more held layers by 0.02 eV (0.9%), where the percentages are of those energies' mean size. ", "method": "Plane-wave PAW DFT. rev-vdW-DF2 made the structures and vibrations, from starts that learned potentials proposed, and r²SCAN+rVV10, optB88-vdW and RPBE are single points on those structures. optB88-vdW is close kin to rev-vdW-DF2, so their agreement shows little, and RPBE has no dispersion, so it binds large fragments too weakly. A star marks what is adsorbed. Each fragment is alone in its cell on a clean face, where a film that grows is crowded and rough. Energies are electronic, with no zero-point energy unless they say so. The slab is Mo64, with its lowest 32 atoms held, in a cell of 1.12 nm² by 22.5 Å, with a dipole correction. Its k-mesh is 2×2 shifted for structures and 3×3 for energies, which are extrapolated from a Gaussian smearing of 0.2 eV. Each energy had a search for lower electronic states. rev-vdW-DF2's also tested for a magnet, and the other methods have spin only where it found one. Free molecules and solids were relaxed in rev-vdW-DF2 too, in cells and meshes of their own, and each method has one cutoff for them and the slab. Atoms count as bonded within 1.22 times the sum of their covalent radii plus 0.1 Å, and hollows of different stacking aren't told apart. Wavenumbers are with the slab held still, so by the reduced mass the stretch of a bond to one of its atoms is too low, by up to about half where that atom is much the lighter.", "search": "The learned potential PET-MAD relaxed 40 starts, which were made by docking it at random sites. It then tried 16 changes to the lowest. Another learned potential relaxed 96 more starts. DFT relaxed 2 of the proposed structures.", "known_errors": ["Against 9 binding energies of H, O and small molecules on Ru, Rh and Ir, derived from measurements, the mean absolute error was 0.33 eV (29% of the mean size) in rev-vdW-DF2, 0.49 (43%) in r²SCAN+rVV10, 0.33 (29%) in optB88-vdW and 0.29 (25%) in RPBE. In rev-vdW-DF2, all of them were too strong. RPBE's error is mostly that of NH₃ and two alkanes, which it binds too weakly or not at all. In rev-vdW-DF2, 7 differences between them of over 0.2 eV (0.61 on average) were 25% off, and 100% had the right sign. So rev-vdW-DF2 missed our pass mark (0.2 eV and 25%, with differences under 50% off and 85% right in sign). Trends between faces are barely tested. No measured case had a halogen, a precursor or a large ligand, or was on Mo or a compound.", "A random 75 early fragments were searched again, about three times as hard and from another seed. In rev-vdW-DF2 that found a state over 0.1 eV lower (3% of a mean formation energy) in 6 of them, by at most 0.8 eV. The larger ones among them had had about 50 to 65 starts on PET-MAD, where later ones have 112."], "first_starts_that_became_something_else_on_PET-MAD": {"CN* + 3 H*": 1}, "formation_energy_eV": {"reaction": "CH4(g) + NH3(g) → CH3N* + 2 H2(g)", "rev-vdW-DF2": -0.68, "r²SCAN+rVV10": -0.62, "optB88-vdW": -0.73, "RPBE": 0.11, "range": "0.84 eV, 157% of their mean size (0.11 eV without RPBE)", "signs": "differ, but only by RPBE's"}, "in_rev-vdW-DF2": {"bonded": "N to 3 Mo", "bonds_to_the_slab_Å": {"N5–Mo(s)": [2.08, 2.09, 2.12]}, "own_bonds_Å": {"C1–H2": 1.1, "C1–H3": 1.1, "C1–H4": 1.1, "C1–N5": 1.47}, "bader_charge_e": -0.88, "bader_charges_e": {"C1": 0.32, "H2": 0.02, "H3": 0.02, "H4": 0.01, "N5": -1.24}, "work_function_eV": {"clean": 4.84, "with_it": 4.53}, "d_band_centre_of_the_bonded_atoms_when_clean_eV": -0.21, "largest_move_of_a_slab_atom_Å": 0.12, "wavenumbers_cm-1": "69 123 139 310 366 371 1030 1071 1072 1381 1422 1428 2908 2971 2974", "poses_and_their_eV_above_it_on_the_structures_mesh": [["N to 3 Mo", 0.0], ["N to 4 Mo", 0.04]], "structure_Å": "C1 0.00 0.00 2.78; H2 0.18 1.01 3.18; H3 -0.96 -0.36 3.18; H4 0.80 -0.66 3.15; N5 -0.03 0.02 1.31; Mo(s) -1.41 1.00 0.04; Mo(s) -0.43 -1.61 0.07; Mo(s) 1.38 0.94 0.07"}, "run_times": ["a search for a fragment's poses with the learned potential PET-MAD (69 atoms): 137 s on 16 vCPUs (AMD EPYC).", "relaxations with a learned potential, and not DFT (69 atoms): 13 s on one shared H100.", "rev-vdW-DF2 relaxation of a slab, 3 runs (64 to 69 atoms): 29 to 108 s each on 16 vCPUs (AMD EPYC).", "rev-vdW-DF2 single point on a slab, with a search for lower electronic states, 4 runs (64 to 69 atoms): 19 to 272 s each on 16 vCPUs (AMD EPYC).", "r²SCAN+rVV10 single point on a slab, with a search for lower electronic states, 2 runs (64 to 69 atoms): 123 to 131 s each on 16 vCPUs (AMD EPYC).", "optB88-vdW single point on a slab, with a search for lower electronic states, 2 runs (64 to 69 atoms): 37 to 43 s each on 16 vCPUs (AMD EPYC).", "RPBE single point on a slab, with a search for lower electronic states, 2 runs (64 to 69 atoms): 29 to 32 s each on 16 vCPUs (AMD EPYC).", "rev-vdW-DF2 force constants of an adsorbate by finite differences in the DFT code (69 atoms): 353 s on 16 vCPUs (AMD EPYC)."]}